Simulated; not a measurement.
{"formula": "Ti2TaGe2", "space_group": "P4/mbm", "property": "plasma frequency and Fermi velocity", "method": {"name": "r²SCAN", "program": "The DFT code and BoltzTraP2 26.3.1", "known_error": "In our tests on 28 metals, its plasma frequencies missed the measured ones by 13% in the median and were mostly too high, most of all in the magnets Fe and FeSn, at 1.7 and 2.6 times the measured."}, "notes": ["BoltzTraP2 interpolated the bands from 140 irreducible k-points. The sums over the Fermi surface are at 300 K, without spin–orbit coupling. The plasma frequency is Drude's, unscreened. All electrons are taken to have one mean free path λ, which isn't calculated. Correlations that make electrons heavier are left out."], "values": {"plasma_frequency_eV": 3.34, "rms_fermi_velocity_1e5_m_per_s": 3.97, "resistivity_times_mean_free_path_1e-16_ohm_m2": 18.4, "lowest_plasma_frequency_eV": 3.07, "highest_plasma_frequency_eV": 3.81, "resistivity_times_mean_free_path_along_best_axis_1e-16_ohm_m2": 13.3, "resistivity_times_mean_free_path_along_worst_axis_1e-16_ohm_m2": 22.6}, "structure": {"cell": {"a": 6.8, "c": 3.463}, "sites": [["Ti", "4g", 0.1705, 0.6705, 0], ["Ta", "2b", 0, 0, 0.5], ["Ge", "4h", 0.3688, 0.8688, 0.5]], "relaxed_in": "r²SCAN", "starting_structure": "a calculated one from the Open Quantum Materials Database"}, "ground_state": {"method": "r²SCAN", "program": "dft", "energy_above_hull_meV_per_atom": 0, "magnetic_order": "none"}, "notes_on_the_results": {"notes": ["The plasma frequency is 3.07 eV in the ab plane and 3.81 along c, with a root mean square of 3.34. On their own k-mesh, these sums have 0.43 states per eV and atom at the Fermi level.", "The resistivity times λ is 22.6 × 10⁻¹⁶ Ω m² in the ab plane and 13.3 along c, with a harmonic mean of 18.4."]}, "run_times": {"this_property": ["r²SCAN single point with band energies (10 atoms, 256 k-points, bands at 60 k-points): 14 s on 4 vCPUs (AMD EPYC).", "r²SCAN single point with band energies, 2 runs (10 atoms, 256 k-points): 8 s (bands at 140 k-points) and 15 s (bands at 320 k-points) on 16 vCPUs (AMD EPYC).", "BoltzTraP2, band interpolation and Boltzmann transport, 2 runs (10 atoms, 7 bands): 4 s (60 irreducible k-points) and 4 s (140 irreducible k-points) on 4 vCPUs (AMD EPYC).", "Together these used 7.6 vCPU-minutes."]}}